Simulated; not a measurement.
{"formula": "NaPH2", "space_group": "C2/c", "property": "relaxed structure and formation energy", "method": {"name": "r²SCAN", "program": "dft", "known_error": "On compounds other than oxides and halides in our tests, it missed measured formation enthalpies by 0.06 eV per atom and volumes by 1.6% on average. Its competing phases and elements may have used any of our builds. Put on one zero, their energies agreed within 0.13 meV per atom in nine of ten, but about one magnetic run in fifty ended in another state."}, "notes": ["A learned potential took the relaxation's first steps, and DFT finished it. No distortion of lower symmetry was looked for, except any that an order of spins or orbitals brings, so the crystal may be unstable against one.", "The hull is built from a list of measured and predicted phases of these elements, in the same method. Most of those were relaxed by a learned potential and then loosely by DFT, which in a few left the potential's cell as it was.", "The formation energy leaves out zero-point energy, which matters with so much hydrogen.", "The formation energy is relative to bcc Na, black P (measured enthalpies usually start from red P or else from white P, which lies higher) and H₂ molecules.", "Our list of phases has no other structure of this formula, so none was compared.", "The gap in r²SCAN is typically 20 to 30% too narrow, by our tests."], "structure": {"cell": {"a": 6.234, "b": 6.564, "c": 6.062, "beta": 104.61}, "sites": [["Na", "4e", 0, 0.2114, 0.25], ["P", "4e", 0, 0.7494, 0.25], ["H", "8f", 0.1415, 0.4006, 0.8823]], "relaxed_in": "r²SCAN", "before_relaxation": {"source": "a calculated one from the Alexandria database", "space_group": "C2/c", "cell": {"a": 6.227, "b": 6.589, "c": 6.039, "beta": 105.02}, "sites": [["Na", "4e", 0, 0.2098, 0.25], ["P", "4e", 0, 0.7495, 0.25], ["H", "8f", 0.1436, 0.4015, 0.8833]]}}, "values": {"formation_energy_eV_per_atom": -0.271, "energy_above_hull_meV_per_atom": 0, "cohesive_energy_eV_per_atom": 2.55, "band_gap_eV": 2.65, "gap_is_direct": false, "least_direct_gap_eV": 2.77, "density_g_per_cm3": 1.55, "volume_Å3_per_atom": 15.0, "magnetic_order": "none", "dimensions_of_bonding": 3, "is_polar": false, "nearest_neighbours_Å": {"P–H": 1.43, "Na–H": 2.66}, "neighbours": {"Na": "6 H (2 at 2.66, 2 at 2.75 and 2 at 2.88 Å) and 5 P (1 at 3.03, 2 at 3.04 and 2 at 3.13 Å) [1 more P at 3.53 Å]", "P": "2 H at 1.43 Å (93° apart) and 5 Na (1 at 3.03, 2 at 3.04 and 2 at 3.13 Å)", "H": "1 P at 1.43 Å and 3 Na (1 at 2.66, 1 at 2.75 and 1 at 2.88 Å)"}, "shortest_distances_of_other_pairs_Å": {"Na–Na": 3.79}, "lowest_mixture_of_other_formulas": [{"formula": "NaP", "space_group": "P2_1/c", "share_of_atoms": 0.5, "formation_energy_eV_per_atom": -0.514, "structure_is_by_analogy": true}, {"formula": "H2", "share_of_atoms": 0.5}], "energy_above_that_mixture_meV_per_atom": -14}, "notes_on_the_results": {"notes": ["Through its 6 H, Na shares edges with 4 Na, and corners with 4 Na (Na–H–Na 114°). That count leaves out P.", "The NaP in the mixture lies 4 meV per atom below a measured form, which is in space group P2_12_12_1 (COD 1528277).", "The relaxed crystal is itself among the listed phases, one from Alexandria.", "No moments survive from a start with parallel spins.", "The band gap is indirect, from a point near k = (0.35, 0.01, 0.31) to a point near k = (0.09, 0, 0.12). The least direct gap lies at a point near k = (0.09, 0, 0.12). Here k is in the reciprocal axes of the conventional cell."]}, "run_times": {"relaxation_and_ground_state": ["The learned potential PET-MAD, first guess at the structure, which DFT may not use (8 atoms): 10 s on 4 vCPUs (Intel Xeon).", "r²SCAN single point, 2 runs (8 atoms): 9 s (75 k-points, spin-polarised) and 9 s (320 k-points) on 4 vCPUs (AMD EPYC).", "r²SCAN relaxation (8 atoms, 75 k-points, 6 steps): 10 s on 4 vCPUs (AMD EPYC).", "r²SCAN single point with band energies, 3 runs (8 atoms, 75 k-points): from 7 s (bands at 55 k-points) to 10 s (bands at 170 k-points) on 4 vCPUs (AMD EPYC), summing to 25 s.", "Together these used 4.2 vCPU-minutes."]}}